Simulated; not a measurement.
{"material": "amorphous Zr₀.₇Ta₀.₃O₂.₁₅ on SiGe₃", "family": "amorphous insulators on silicon, germanium and other cubic channels", "design": {"channel": "SiGe3", "host": "Zr", "guest": "Ta", "share": 0.3, "nitrogen": 0}, "what": "one periodic stack of amorphous Zr₀.₇Ta₀.₃O₂.₁₅ and SiGe₃(001), with two interfaces", "formula": "Ta12Zr28Ge64O102Si24", "method": "A stack is periodic, with two abrupt interfaces on SiGe₃(001), and has no native oxide, interlayer, hydrogen or fixed charge. The insulator has just enough extra anions to take the electrons of the faces' cut bonds. The channel is an unstrained, ordered cell of eight atoms, and not a random alloy. The insulator was melted and quenched between the faces by the learned potential PET-MAD, with every mass set to 25 u, under restraints that keep the channel whole, its back bonds free of anions, the anions apart and the film unpolarised. Then r²SCAN relaxed it for up to about eight steps at one k-point, with the channel's inner planes held, and lined up the two sides by the potentials at their atoms. The insulator's edges are medians over 6 cells of the glass alone, which PET-MAD quenched and r²SCAN relaxed. They are from PBE0 with 1/ε∞ of exact exchange, in one snapshot of PET-MAD's zero-point and 300 K vibrations. The channel's edges are HSE06's at r²SCAN's lattice, with the valence edge raised as spin–orbit coupling raises r²SCAN's. The code is our DFT code, but for the channel's lattice and spin–orbit shift and the glass's ε∞, which are VASP's.", "check_against_measurements": {"summary": "This method failed its check, against internal photoemission from one group on 12 channels and photoemission from seven groups on silicon. Between channels, a change in the insulator's conduction edge over the channel's valence edge was 0.68 eV off (root mean square), where 0.5 was allowed and predicting no change gives 0.70. A change of insulator was 0.69 eV off for electrons, against 0.64, and 0.87 for holes, against 0.92. Without silica, both were about twice as far off as predicting no change. Against internal photoemission, the conduction edges of insulators other than silica lay 0.5 eV too low on silicon, on average, and 0.5 eV too high on germanium. Barriers for holes were 0.7 eV too high on average, and Al₂O₃'s and HfO₂'s on silicon 0.9 to 2.3 eV too high. Nine of the alloy channels weren't compared, SiGe among them. The channel's gap, which the barrier for electrons subtracts, is unchecked, as are the density, the permittivity and the bonds.", "properties": {}}, "caveats": ["The potential feels no long-range field, and it sets where the ions near the interface end up, and so the interface's dipole. Melting eight pairs again in r²SCAN moved their mean barriers by up to 0.7 eV, and the standard errors leave that out.", "A stack has a gap if r²SCAN gives it over 0.3 eV at its one k-point. The others are averaged in, and the mean is unsound if they are the majority.", "By our own rule, a cell is partly crystallised if its cations' strongest Bragg peak is over half a perfect crystal's. Glassy ones have 0.15 to 0.4 of it, and some lie between.", "The hybrid's gaps of these glasses can miss those of real films by about 2 eV either way. Silica's is 9.9 eV against a measured 8.9 (Afanas'ev and Stesmans, 2000)."], "this_stack": {"electron_barrier_ev": 2.262, "hole_barrier_ev": 2.537, "r2scan_gap_at_one_k_point_ev": 1.309}, "mean_of_all_stacks": {"electron_barrier_ev": 1.738, "hole_barrier_ev": 3.062, "percent_with_a_gap": 90.0}, "partly_crystallised": false, "strongest_bragg_peak_of_the_cations": 0.213, "mean_atom_of_the_channel_faces": {"bonds_to_insulator_anions": 2.0, "bonds_to_insulator_cations": 0.0, "bonds_along_the_face": 0.0, "share_with_under_four_bonds": 0.0}, "largest_force_left_ev_angstrom": 0.105, "quench_ps": 14.1, "structure_from_learned_potential": {"lattice_angstrom": [[11.229, 0.0, 0.0], [0.0, 11.229, 0.0], [0.0, 0.0, 32.016]], "sites_fractional": [["Ge", 0.9769, 0.9862, 0.4295], ["Ge", 0.268, 0.2646, 0.4342], ["Ge", 0.9904, 0.472, 0.4373], ["Ge", 0.2678, 0.7792, 0.4394], ["Ge", 0.4893, 0.9789, 0.4388], ["Ge", 0.759, 0.2729, 0.4339], ["Ge", 0.5024, 0.4842, 0.4354], ["Ge", 0.769, 0.7746, 0.4405], ["Ge", 0.3751, 0.1144, 0.3941], ["Ge", 0.3696, 0.6236, 0.3977], ["Ge", 0.8581, 0.1222, 0.3907], ["Ge", 0.8763, 0.6239, 0.3979], ["Si", 0.1273, 0.3731, 0.3915], ["Si", 0.1291, 0.8784, 0.3923], ["Si", 0.6274, 0.3781, 0.3882], ["Si", 0.6286, 0.8754, 0.3942], ["Si", 0.2477, 0.0001, 0.3499], ["Si", 0.2495, 0.5004, 0.3515], ["Si", 0.7418, 0.9958, 0.3491], ["Si", 0.7528, 0.5052, 0.3507], ["Ge", 0.9984, 0.2467, 0.351], ["Ge", 0.0023, 0.7483, 0.3522], ["Ge", 0.4993, 0.2469, 0.3506], ["Ge", 0.5001, 0.7481, 0.353], ["Ge", 0.1264, 0.1236, 0.3069], ["Ge", 0.3736, 0.3764, 0.3069], ["Ge", 0.1264, 0.6236, 0.3069], ["Ge", 0.3736, 0.8764, 0.3069], ["Ge", 0.6264, 0.1236, 0.3069], ["Ge", 0.8736, 0.3764, 0.3069], ["Ge", 0.6264, 0.6236, 0.3069], ["Ge", 0.8736, 0.8764, 0.3069], ["Ge", 0.0014, 0.9986, 0.2621], ["Ge", 0.2486, 0.2514, 0.2621], ["Ge", 0.0014, 0.4986, 0.2621], ["Ge", 0.2486, 0.7514, 0.2621], ["Ge", 0.5014, 0.9986, 0.2621], ["Ge", 0.7486, 0.2514, 0.2621], ["Ge", 0.5014, 0.4986, 0.2621], ["Ge", 0.7486, 0.7514, 0.2621], ["Ge", 0.3736, 0.1236, 0.2182], ["Ge", 0.3736, 0.6236, 0.2182], ["Ge", 0.8736, 0.1236, 0.2182], ["Ge", 0.8736, 0.6236, 0.2182], ["Si", 0.1264, 0.3764, 0.2182], ["Si", 0.1264, 0.8764, 0.2182], ["Si", 0.6264, 0.3764, 0.2182], ["Si", 0.6264, 0.8764, 0.2182], ["Si", 0.2486, 0.9986, 0.1754], ["Si", 0.2486, 0.4986, 0.1754], ["Si", 0.7486, 0.9986, 0.1754], ["Si", 0.7486, 0.4986, 0.1754], ["Ge", 0.0014, 0.2514, 0.1754], ["Ge", 0.0014, 0.7514, 0.1754], ["Ge", 0.5014, 0.2514, 0.1754], ["Ge", 0.5014, 0.7514, 0.1754], ["Ge", 0.1264, 0.1236, 0.1315], ["Ge", 0.3736, 0.3764, 0.1315], ["Ge", 0.1264, 0.6236, 0.1315], ["Ge", 0.3736, 0.8764, 0.1315], ["Ge", 0.6264, 0.1236, 0.1315], ["Ge", 0.8736, 0.3764, 0.1315], ["Ge", 0.6264, 0.6236, 0.1315], ["Ge", 0.8736, 0.8764, 0.1315], ["Ge", 0.0039, 0.9959, 0.0863], ["Ge", 0.2511, 0.2508, 0.0874], ["Ge", 0.9984, 0.5042, 0.0862], ["Ge", 0.2517, 0.7509, 0.082], ["Ge", 0.502, 0.9987, 0.0847], ["Ge", 0.7431, 0.2579, 0.0858], ["Ge", 0.4969, 0.5053, 0.0838], ["Ge", 0.7461, 0.7588, 0.087], ["Ge", 0.3778, 0.1273, 0.0419], ["Ge", 0.3807, 0.6322, 0.0327], ["Ge", 0.8734, 0.1283, 0.0468], ["Ge", 0.8664, 0.6303, 0.044], ["Si", 0.1369, 0.3881, 0.0462], ["Si", 0.1248, 0.8743, 0.0384], ["Si", 0.6231, 0.3846, 0.0401], ["Si", 0.6384, 0.8899, 0.0401], ["Si", 0.2295, 0.0267, 0.0023], ["Si", 0.2722, 0.4718, 0.9966], ["Si", 0.7862, 0.9947, 0.9987], ["Si", 0.7341, 0.5237, 0.9999], ["Ge", 0.0125, 0.2526, 0.0084], ["Ge", 0.9741, 0.7615, 0.9944], ["Ge", 0.4875, 0.2679, 0.9958], ["Ge", 0.5486, 0.7523, 0.9888], ["O", 0.178, 0.5848, 0.5664], ["Zr", 0.1039, 0.1154, 0.5172], ["Zr", 0.1861, 0.9768, 0.7614], ["Zr", 0.2791, 0.5086, 0.7694], ["O", 0.1773, 0.8164, 0.5854], ["O", 0.2002, 0.0645, 0.8769], ["O", 0.5431, 0.8378, 0.9423], ["O", 0.3748, 0.5145, 0.6169], ["Zr", 0.0491, 0.7251, 0.7959], ["Zr", 0.5416, 0.6702, 0.531], ["O", 0.8748, 0.3708, 0.4499], ["O", 0.1662, 0.5779, 0.6487], ["O", 0.6873, 0.2603, 0.4821], ["O", 0.8338, 0.2596, 0.64], ["O", 0.1899, 0.4975, 0.9561], ["Ta", 0.976, 0.424, 0.7418], ["O", 0.0057, 0.1834, 0.8837], ["O", 0.1242, 0.0676, 0.7141], ["O", 0.5299, 0.211, 0.9472], ["O", 0.1914, 0.7526, 0.486], ["O", 0.9965, 0.954, 0.5311], ["O", 0.8629, 0.8748, 0.9948], ["O", 0.348, 0.1742, 0.7073], ["O", 0.1042, 0.9005, 0.8162], ["O", 0.9981, 0.1988, 0.556], ["O", 0.9622, 0.7427, 0.6707], ["Zr", 0.8232, 0.8466, 0.5386], ["O", 0.8727, 0.1249, 0.8246], ["O", 0.2968, 0.6326, 0.7256], ["Ta", 0.3397, 0.6694, 0.8513], ["O", 0.0196, 0.4321, 0.5933], ["O", 0.5488, 0.0585, 0.7597], ["Ta", 0.1248, 0.842, 0.5326], ["O", 0.5958, 0.534, 0.566], ["Zr", 0.8603, 0.3863, 0.9206], ["O", 0.4176, 0.7502, 0.5635], ["Ta", 0.6644, 0.5474, 0.7304], ["O", 0.6727, 0.0237, 0.8837], ["O", 0.4628, 0.9432, 0.6665], ["O", 0.9685, 0.7264, 0.9407], ["O", 0.0143, 0.4491, 0.8933], ["O", 0.2186, 0.9822, 0.5219], ["O", 0.117, 0.1463, 0.7923], ["O", 0.5479, 0.814, 0.7459], ["O", 0.8102, 0.5437, 0.8879], ["O", 0.1285, 0.1373, 0.9947], ["Zr", 0.1976, 0.4297, 0.613], ["Zr", 0.4599, 0.9131, 0.7947], ["O", 0.4681, 0.7241, 0.6395], ["O", 0.3621, 0.7657, 0.8038], ["O", 0.3789, 0.3822, 0.9832], ["Zr", 0.8859, 0.7169, 0.8843], ["O", 0.8434, 0.4554, 0.5421], ["O", 0.2586, 0.7854, 0.6649], ["O", 0.5932, 0.1613, 0.6807], ["O", 0.0225, 0.9978, 0.9272], ["Ta", 0.5117, 0.3652, 0.8067], ["O", 0.7186, 0.6213, 0.633], ["Ta", 0.3593, 0.373, 0.5179], ["O", 0.8451, 0.4546, 0.9779], ["O", 0.1131, 0.8145, 0.7439], ["O", 0.6258, 0.4206, 0.669], ["O", 0.5852, 0.3993, 0.755], ["Zr", 0.5475, 0.5476, 0.6356], ["Zr", 0.7267, 0.7907, 0.7719], ["O", 0.7042, 0.7446, 0.8884], ["O", 0.779, 0.209, 0.7411], ["Zr", 0.2904, 0.6896, 0.6102], ["Ta", 0.1745, 0.4215, 0.9012], ["Zr", 0.6007, 0.2677, 0.8933], ["Ta", 0.4744, 0.0705, 0.7056], ["O", 0.8825, 0.8809, 0.4571], ["O", 0.8615, 0.802, 0.5968], ["O", 0.5035, 0.3039, 0.5313], ["Ta", 0.5873, 0.8805, 0.884], ["O", 0.2569, 0.3404, 0.5614], ["O", 0.3894, 0.5322, 0.5162], ["O", 0.3493, 0.9233, 0.736], ["O", 0.2528, 0.0138, 0.9524], ["O", 0.1907, 0.2887, 0.6486], ["O", 0.5388, 0.0519, 0.4826], ["Ta", 0.8027, 0.7533, 0.6501], ["O", 0.8743, 0.7233, 0.8058], ["O", 0.623, 0.2338, 0.8199], ["O", 0.3998, 0.8555, 0.4561], ["O", 0.6454, 0.7925, 0.5626], ["O", 0.583, 0.437, 0.8578], ["O", 0.9034, 0.8982, 0.8737], ["Ta", 0.1307, 0.1303, 0.9286], ["Zr", 0.5469, 0.88, 0.609], ["Zr", 0.7257, 0.1067, 0.7839], ["O", 0.5272, 0.6034, 0.7004], ["O", 0.0464, 0.0983, 0.4596], ["O", 0.2284, 0.2714, 0.9208], ["Zr", 0.728, 0.2819, 0.6871], ["O", 0.6622, 0.6094, 0.7822], ["O", 0.1593, 0.3184, 0.8451], ["Zr", 0.4189, 0.7668, 0.703], ["O", 0.979, 0.725, 0.5293], ["O", 0.7147, 0.7448, 0.4912], ["O", 0.6885, 0.8763, 0.6475], ["O", 0.9929, 0.3057, 0.7033], ["Zr", 0.1201, 0.6981, 0.6929], ["O", 0.7828, 0.2427, 0.8934], ["O", 0.8143, 0.4528, 0.7217], ["O", 0.5967, 0.5215, 0.4787], ["O", 0.7834, 0.952, 0.7607], ["O", 0.3242, 0.0461, 0.8002], ["O", 0.4891, 0.6729, 0.878], ["O", 0.4471, 0.9332, 0.8613], ["O", 0.7521, 0.6979, 0.7136], ["O", 0.034, 0.5862, 0.7414], ["O", 0.2356, 0.2468, 0.4885], ["Zr", 0.6223, 0.1173, 0.5337], ["O", 0.0501, 0.7172, 0.8606], ["Zr", 0.6336, 0.5682, 0.8978], ["O", 0.5363, 0.0318, 0.5782], ["Zr", 0.171, 0.2341, 0.7054], ["O", 0.2567, 0.7807, 0.8832], ["O", 0.3882, 0.3708, 0.4519], ["O", 0.3607, 0.3091, 0.7875], ["Zr", 0.1111, 0.8879, 0.8781], ["O", 0.6261, 0.8626, 0.8218], ["O", 0.9489, 0.3626, 0.7962], ["O", 0.4353, 0.2572, 0.8626], ["O", 0.6498, 0.6195, 0.9703], ["O", 0.781, 0.0601, 0.9546], ["Ta", 0.0113, 0.2269, 0.8253], ["Zr", 0.0193, 0.5535, 0.5426], ["O", 0.6623, 0.4098, 0.9296], ["Zr", 0.2943, 0.1879, 0.8362], ["O", 0.0594, 0.497, 0.4854], ["Zr", 0.6769, 0.4053, 0.5264], ["O", 0.1896, 0.6064, 0.8093], ["O", 0.4207, 0.524, 0.8071], ["O", 0.2876, 0.5184, 0.8777], ["O", 0.9928, 0.2641, 0.9533], ["Zr", 0.8558, 0.0612, 0.8964], ["O", 0.7174, 0.2628, 0.5625], ["Zr", 0.8889, 0.3066, 0.5844], ["O", 0.1605, 0.3854, 0.7452], ["O", 0.7573, 0.0091, 0.5321]]}, "structure_after_r2scan": {"lattice_angstrom": [[11.229, 0.0, 0.0], [0.0, 11.229, 0.0], [0.0, 0.0, 32.016]], "sites_fractional": [["Ge", 0.9768, 0.9828, 0.4315], ["Ge", 0.268, 0.2634, 0.4348], ["Ge", 0.9896, 0.4681, 0.4383], ["Ge", 0.2698, 0.7771, 0.4392], ["Ge", 0.4883, 0.9768, 0.4395], ["Ge", 0.7604, 0.2705, 0.4347], ["Ge", 0.5019, 0.4805, 0.4359], ["Ge", 0.7686, 0.7722, 0.4399], ["Ge", 0.3745, 0.1136, 0.3952], ["Ge", 0.3709, 0.6215, 0.3984], ["Ge", 0.8601, 0.1193, 0.3919], ["Ge", 0.8774, 0.6215, 0.3989], ["Si", 0.1274, 0.372, 0.3926], ["Si", 0.1299, 0.878, 0.3934], ["Si", 0.6287, 0.3755, 0.3893], ["Si", 0.6288, 0.876, 0.3948], ["Si", 0.2473, 0.0003, 0.35], ["Si", 0.2494, 0.4993, 0.3515], ["Si", 0.7423, 0.996, 0.349], ["Si", 0.7526, 0.5042, 0.3508], ["Ge", 0.9985, 0.2461, 0.3511], ["Ge", 0.0021, 0.7481, 0.3524], ["Ge", 0.4991, 0.2463, 0.3507], ["Ge", 0.5005, 0.7481, 0.3528], ["Ge", 0.1264, 0.1236, 0.3069], ["Ge", 0.3736, 0.3764, 0.3069], ["Ge", 0.1264, 0.6236, 0.3069], ["Ge", 0.3736, 0.8764, 0.3069], ["Ge", 0.6264, 0.1236, 0.3069], ["Ge", 0.8736, 0.3764, 0.3069], ["Ge", 0.6264, 0.6236, 0.3069], ["Ge", 0.8736, 0.8764, 0.3069], ["Ge", 0.0014, 0.9986, 0.2621], ["Ge", 0.2486, 0.2514, 0.2621], ["Ge", 0.0014, 0.4986, 0.2621], ["Ge", 0.2486, 0.7514, 0.2621], ["Ge", 0.5014, 0.9986, 0.2621], ["Ge", 0.7486, 0.2514, 0.2621], ["Ge", 0.5014, 0.4986, 0.2621], ["Ge", 0.7486, 0.7514, 0.2621], ["Ge", 0.3736, 0.1236, 0.2182], ["Ge", 0.3736, 0.6236, 0.2182], ["Ge", 0.8736, 0.1236, 0.2182], ["Ge", 0.8736, 0.6236, 0.2182], ["Si", 0.1264, 0.3764, 0.2182], ["Si", 0.1264, 0.8764, 0.2182], ["Si", 0.6264, 0.3764, 0.2182], ["Si", 0.6264, 0.8764, 0.2182], ["Si", 0.2486, 0.9986, 0.1754], ["Si", 0.2486, 0.4986, 0.1754], ["Si", 0.7486, 0.9986, 0.1754], ["Si", 0.7486, 0.4986, 0.1754], ["Ge", 0.0014, 0.2514, 0.1754], ["Ge", 0.0014, 0.7514, 0.1754], ["Ge", 0.5014, 0.2514, 0.1754], ["Ge", 0.5014, 0.7514, 0.1754], ["Ge", 0.1264, 0.1236, 0.1315], ["Ge", 0.3736, 0.3764, 0.1315], ["Ge", 0.1264, 0.6236, 0.1315], ["Ge", 0.3736, 0.8764, 0.1315], ["Ge", 0.6264, 0.1236, 0.1315], ["Ge", 0.8736, 0.3764, 0.1315], ["Ge", 0.6264, 0.6236, 0.1315], ["Ge", 0.8736, 0.8764, 0.1315], ["Ge", 0.003, 0.9948, 0.087], ["Ge", 0.2509, 0.2495, 0.0877], ["Ge", 0.0004, 0.5016, 0.087], ["Ge", 0.2529, 0.7481, 0.0831], ["Ge", 0.5014, 0.9969, 0.0858], ["Ge", 0.7436, 0.2559, 0.0875], ["Ge", 0.4964, 0.5043, 0.0847], ["Ge", 0.7483, 0.7557, 0.0875], ["Ge", 0.3758, 0.1229, 0.0427], ["Ge", 0.3784, 0.6274, 0.0333], ["Ge", 0.8678, 0.1237, 0.0477], ["Ge", 0.8676, 0.6238, 0.0447], ["Si", 0.1354, 0.3846, 0.0456], ["Si", 0.1231, 0.8681, 0.04], ["Si", 0.6223, 0.3796, 0.0428], ["Si", 0.6342, 0.8832, 0.0415], ["Si", 0.2244, 0.0219, 0.0052], ["Si", 0.2738, 0.4671, 0.9971], ["Si", 0.7813, 0.9846, 0.0012], ["Si", 0.7328, 0.5153, 0.0023], ["Ge", 0.0089, 0.2458, 0.0113], ["Ge", 0.9731, 0.7555, 0.9958], ["Ge", 0.489, 0.2636, 0.9994], ["Ge", 0.5475, 0.7408, 0.9922], ["O", 0.1779, 0.5735, 0.5676], ["Zr", 0.1047, 0.1108, 0.5195], ["Zr", 0.1838, 0.9623, 0.7628], ["Zr", 0.2706, 0.5166, 0.7679], ["O", 0.1754, 0.805, 0.5849], ["O", 0.1863, 0.0513, 0.8801], ["O", 0.5388, 0.823, 0.9452], ["O", 0.3758, 0.5056, 0.6174], ["Zr", 0.0441, 0.714, 0.7979], ["Zr", 0.5449, 0.6638, 0.5302], ["O", 0.8728, 0.3698, 0.4528], ["O", 0.1658, 0.5688, 0.6499], ["O", 0.6898, 0.2535, 0.4833], ["O", 0.8328, 0.2522, 0.6434], ["O", 0.1974, 0.4944, 0.9553], ["Ta", 0.9838, 0.4114, 0.7425], ["O", 0.998, 0.179, 0.8866], ["O", 0.1301, 0.0584, 0.7157], ["O", 0.5401, 0.2018, 0.9532], ["O", 0.1926, 0.748, 0.4857], ["O", 0.9955, 0.9468, 0.5327], ["O", 0.8622, 0.8675, 0.9993], ["O", 0.3557, 0.159, 0.7109], ["O", 0.0995, 0.8854, 0.8183], ["O", 0.9982, 0.1892, 0.5597], ["O", 0.9619, 0.7386, 0.6722], ["Zr", 0.8245, 0.8419, 0.5369], ["O", 0.8736, 0.1149, 0.8272], ["O", 0.2945, 0.6389, 0.7249], ["Ta", 0.3249, 0.6669, 0.8579], ["O", 0.0203, 0.4218, 0.5954], ["O", 0.5503, 0.0389, 0.764], ["Ta", 0.1238, 0.8345, 0.5322], ["O", 0.5985, 0.5289, 0.5665], ["Zr", 0.8556, 0.3714, 0.9215], ["O", 0.4203, 0.7453, 0.5635], ["Ta", 0.6706, 0.5348, 0.7263], ["O", 0.6745, 0.9956, 0.8836], ["O", 0.4682, 0.9291, 0.6681], ["O", 0.9636, 0.7175, 0.9424], ["O", 0.0147, 0.4383, 0.8969], ["O", 0.2172, 0.976, 0.523], ["O", 0.1179, 0.1287, 0.7951], ["O", 0.5482, 0.7972, 0.747], ["O", 0.8052, 0.5235, 0.8864], ["O", 0.121, 0.1284, 0.9984], ["Zr", 0.1991, 0.4207, 0.6139], ["Zr", 0.4567, 0.8909, 0.7966], ["O", 0.4732, 0.713, 0.6384], ["O", 0.3589, 0.7438, 0.8074], ["O", 0.3824, 0.3783, 0.9855], ["Zr", 0.8814, 0.6977, 0.8849], ["O", 0.8442, 0.4481, 0.5443], ["O", 0.2614, 0.7779, 0.6624], ["O", 0.597, 0.144, 0.6851], ["O", 0.01, 0.9911, 0.931], ["Ta", 0.525, 0.3504, 0.8005], ["O", 0.7223, 0.6111, 0.6347], ["Ta", 0.3597, 0.3658, 0.5192], ["O", 0.8387, 0.4459, 0.9777], ["O", 0.1083, 0.8033, 0.7455], ["O", 0.6329, 0.4135, 0.6695], ["O", 0.6047, 0.3675, 0.7491], ["Zr", 0.5496, 0.5371, 0.6345], ["Zr", 0.7202, 0.7682, 0.7751], ["O", 0.7012, 0.7235, 0.893], ["O", 0.7887, 0.1893, 0.743], ["Zr", 0.2928, 0.6809, 0.6082], ["Ta", 0.1748, 0.4093, 0.9016], ["Zr", 0.5899, 0.2548, 0.8952], ["Ta", 0.4778, 0.0519, 0.7093], ["O", 0.8817, 0.8768, 0.4593], ["O", 0.864, 0.7915, 0.5956], ["O", 0.5041, 0.2973, 0.533], ["Ta", 0.5812, 0.8574, 0.8862], ["O", 0.2573, 0.3285, 0.5625], ["O", 0.3899, 0.5249, 0.5194], ["O", 0.3515, 0.9084, 0.7374], ["O", 0.2455, 0.0082, 0.9554], ["O", 0.2061, 0.2831, 0.6512], ["O", 0.5351, 0.0474, 0.4845], ["Ta", 0.8066, 0.7463, 0.6481], ["O", 0.869, 0.7023, 0.81], ["O", 0.6256, 0.22, 0.8233], ["O", 0.402, 0.851, 0.4569], ["O", 0.6476, 0.7846, 0.5629], ["O", 0.5646, 0.4176, 0.8574], ["O", 0.9026, 0.8828, 0.8763], ["Ta", 0.1214, 0.1214, 0.9315], ["Zr", 0.5491, 0.8712, 0.6085], ["Zr", 0.7276, 0.0932, 0.7867], ["O", 0.527, 0.5911, 0.6998], ["O", 0.04, 0.0948, 0.4633], ["O", 0.216, 0.2652, 0.9283], ["Zr", 0.726, 0.2684, 0.6911], ["O", 0.659, 0.5806, 0.7804], ["O", 0.166, 0.2994, 0.849], ["Zr", 0.4234, 0.7574, 0.7014], ["O", 0.9804, 0.7161, 0.5291], ["O", 0.7135, 0.7408, 0.4908], ["O", 0.6915, 0.867, 0.6481], ["O", 0.0064, 0.2937, 0.7047], ["Zr", 0.1237, 0.6948, 0.6919], ["O", 0.7727, 0.2266, 0.8974], ["O", 0.8246, 0.4392, 0.7223], ["O", 0.5941, 0.5171, 0.48], ["O", 0.7804, 0.931, 0.7698], ["O", 0.3187, 0.016, 0.8041], ["O", 0.4799, 0.662, 0.8814], ["O", 0.4433, 0.915, 0.8631], ["O", 0.755, 0.6836, 0.7156], ["O", 0.0477, 0.5723, 0.7428], ["O", 0.2348, 0.2419, 0.489], ["Zr", 0.6206, 0.112, 0.5347], ["O", 0.0464, 0.7042, 0.8627], ["Zr", 0.6266, 0.5494, 0.8962], ["O", 0.5374, 0.0258, 0.58], ["Zr", 0.182, 0.2238, 0.7071], ["O", 0.246, 0.7739, 0.891], ["O", 0.3882, 0.3682, 0.4535], ["O", 0.3898, 0.2589, 0.7935], ["Zr", 0.096, 0.8793, 0.8808], ["O", 0.6152, 0.8232, 0.8252], ["O", 0.9586, 0.3501, 0.7972], ["O", 0.4267, 0.2037, 0.8763], ["O", 0.6462, 0.6103, 0.9747], ["O", 0.7726, 0.0446, 0.9564], ["Ta", 0.0144, 0.2135, 0.8274], ["Zr", 0.0172, 0.544, 0.5437], ["O", 0.6529, 0.4022, 0.9303], ["Zr", 0.3003, 0.162, 0.8393], ["O", 0.0591, 0.4896, 0.4868], ["Zr", 0.6796, 0.3976, 0.527], ["O", 0.1868, 0.6014, 0.8134], ["O", 0.4226, 0.4926, 0.7953], ["O", 0.2913, 0.505, 0.877], ["O", 0.981, 0.2511, 0.9566], ["Zr", 0.8477, 0.049, 0.8986], ["O", 0.7169, 0.2574, 0.5643], ["Zr", 0.8883, 0.2971, 0.5875], ["O", 0.1753, 0.373, 0.748], ["O", 0.7556, 0.0028, 0.5334]]}, "definitions": "The barrier for holes is the channel's valence edge less the insulator's, and that for electrons is the insulator's conduction edge less the channel's. By our own rule, the glass's valence edge passes over one filled level for every 20 anions, which in oxides usually puts it 0.2 to 0.7 eV under the highest, and with nitrogen can put it further. Its conduction edge passes over up to as many empty levels that are spread over fewer than ten atoms.", "run_times": ["r²SCAN and HSE06 on the channel's crystal in our DFT code (8 atoms): 227 s on 16 vCPUs (AMD EPYC).", "melt, quench and vibrations of the glass with PET-MAD, 6 runs (104 atoms): 2,234 to 3,612 s each on 4 vCPUs (AMD EPYC).", "r²SCAN relaxation of the glass in our DFT code, 6 runs (104 atoms): 154 to 640 s each on 16 vCPUs (AMD EPYC, Intel Xeon).", "levels of the glass in our DFT code, once with HSE06 and twice with dielectric-dependent PBE0, 6 runs (104 atoms): 223 to 588 s each on 16 vCPUs (AMD EPYC, Intel Xeon).", "melt and quench of the insulator on the channel with PET-MAD, 10 runs (230 atoms): 1,165 to 2,558 s each on 16 vCPUs (AMD EPYC).", "r²SCAN relaxation of the stack in our DFT code, 10 runs (230 atoms): 184 to 433 s each on 16 vCPUs (AMD EPYC)."]}